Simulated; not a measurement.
{"formula": "CuO", "space_group": "C2/c", "property": "the electronic and static permittivities, Born charges and optical vibrations at Γ", "method": {"name": "the dielectric response, starting from the crystal as relaxed in HSE06+D3", "program": "our DFT code", "run_in": "HSE06+D3", "as_run": ["Our DFT code calculated the response to a field and the vibrations at Γ by perturbation theory in HSE06+D3, for the relaxed crystal, in its magnetic order and averaged over that order's domains. The force constants come from a coarser k-mesh than usual, on which soft polar vibrations come out too soft."], "by_quantity": ["birefringence: HSE06+D3, of the electrons alone, at long wavelengths; in size", "refractive index: HSE06+D3, of the electrons alone, at long wavelengths"], "in_general": "Perturbation theory gives the electronic permittivity and, except in most magnets, the Born charges. Where it can't take the ground state's functional, another stands in. Harmonic vibrations give the ions' part. Against measurements, r²SCAN's electronic permittivity was typically 5% off (HSE06's 2%), at worst 31% high or 66% low, and the top frequency 3%. Across 120 crystals, r²SCAN's static permittivity was typically 4% off below 20, and 21% above. Our DFT code gives the electrons' response and force constants. A repeat uses VASP. Our own scripts take slopes where runs give only forces or Berry phases, impose symmetry and sum rules, find the modes, and apply Gonze and Lee's formulas."}, "notes": ["Our DFT code calculated the response to a field and the vibrations at Γ by perturbation theory in HSE06+D3, for the relaxed crystal, in its magnetic order and averaged over that order's domains. The force constants come from a coarser k-mesh than usual, on which soft polar vibrations come out too soft."], "structure": {"cell": {"a": 4.578, "b": 3.471, "c": 5.103, "beta": 98.48}, "sites": [["Cu", "4c", 0.25, 0.25, 0], ["O", "4e", 0, 0.0691, 0.25]], "relaxed_in": "HSE06+D3", "starting_structure": "a measured one from the Crystallography Open Database"}, "values": {"electronic_permittivity": 5.39, "static_permittivity": 8.5, "refractive_index": 2.321, "birefringence": 0.309, "lowest_optical_vibration_at_Γ_in_cm⁻¹": 158, "highest_vibration_at_Γ_without_the_longitudinal_shift_in_cm⁻¹": 682, "highest_vibration_at_Γ_with_the_longitudinal_shift_in_cm⁻¹": 682}, "notes_on_the_results": {"notes": ["Electronic permittivity ε∞, with the ions held: 4.77 along b, and from 5.19 to 6.21 in the plane of a and c, with a mean of 5.39. Well below the gap and above the vibrations, the mean gives a refractive index of 2.321, and the birefringence is 0.309.", "Born charges in e, as means over directions: Cu +1.95 (principal values +1.10, +2.17 and +2.57), O −1.95 (principal values −2.20, −1.92 and −1.72).", "Static permittivity, with the ions free and the cell held: 7.86 along b, and from 8.32 to 9.20 in the plane of a and c, with a mean of 8.46. Of the 3.07 that the ions add to the mean, 0.98 comes from the vibration at 561 cm⁻¹ (kinetic energy 80% O and 20% Cu), 0.94 from that at 507 cm⁻¹ (74% O and 26% Cu) and 0.86 from that at 468 cm⁻¹ (70% O and 30% Cu). The lowest vibration that adds 0.1 or more is at 158 cm⁻¹ (94% Cu), and adds 0.13. The polar vibrations' mean frequency, weighted by what each adds and taken over inverse squares, is 384 cm⁻¹.", "Optical vibrations at Γ, without the longitudinal shift, in cm⁻¹: 158*, 172*, 317, 339*, 362, 468*, 507*, 561*, 682. Those marked * are infrared-active. The lowest one's kinetic energy is 94% Cu, and the highest one's 100% O. With the field that a long polar wave brings, the highest frequency in any direction is 682 cm⁻¹."]}, "run_times": {"this_calculation": ["Our DFT code, HSE06+D3 DFPT Γ-point phonons with their ground state (8 atoms, 54 k-points, spin-polarised): 32 min on 16 vCPUs (Intel Xeon).", "Our DFT code, HSE06 single point (8 atoms, 112 k-points, spin-polarised): 22 s on 16 vCPUs (AMD EPYC).", "Our DFT code, HSE06 DFPT permittivity and Born charges with their ground state (8 atoms, 112 k-points, spin-polarised): 7.4 min on 16 vCPUs (AMD EPYC).", "Together these used 11 vCPU-hours."]}}